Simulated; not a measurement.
{"formula": "TlCoUSe3", "space_group": "Cmcm", "property": "Bader charges", "method": {"name": "r²SCAN+rVV10, with Bader's analysis of the density", "program": "our DFT code", "known_error": "In our tests on over 100 crystals, our DFT code's and VASP's mean charges of an element differed by 0.01 e in the median, and by about 0.3 e at most, in perchlorates, where our DFT code's match a calculation with all the electrons."}, "notes": ["A Bader charge is not an oxidation state: in a salt it's usually smaller, and in an alloy it also counts how the atoms share the space.", "Our own script averages the atoms' charges, and gives any maximum of the density on a bond between two like atoms of a non-metal or metalloid to those atoms.", "The values leave out spin–orbit coupling.", "The remaining notes are on the crystal's structure and ground state.", "A partly filled 5f shell has several states in r²SCAN, and a calculation can end in one that is up to 0.1 eV per atom above the lowest, with another gap and another ranking of the magnetic orders.", "The ground state's moments on uranium are the spins alone, without the orbital moments that spin–orbit coupling brings. The real moments on uranium, and their order, may be quite different, or they may vanish.", "r²SCAN puts the filled 5f levels of uranium too high and the empty ones too low, so the real gap may be much wider than r²SCAN's.", "r²SCAN+rVV10 can choose the wrong magnetic order, or give one to a crystal that really has none.", "r²SCAN puts the magnetic metals Cr, Fe and Co too low in energy beside many of their compounds, so this crystal's energy above the hull may be too high."], "caution": "The crystal's structure or ground state is in some doubt; see the notes after the results.", "values": {"mean_charges_e": {"Tl": 0.61, "Co": 0.48, "U": 1.89, "Se": -0.99}, "mean_basin_volumes_Å3": {"Tl": 29.4, "Co": 14.2, "U": 20.4, "Se": 30.3}}, "structure": {"cell": {"a": 4.01, "b": 14.476, "c": 10.674}, "sites": [["Tl", "4c", 0, 0.2572, 0.25], ["Co", "4c", 0, 0.5438, 0.25], ["U", "4a", 0, 0, 0], ["Se", "4c", 0, 0.9389, 0.25], ["Se", "8f", 0, 0.3663, 0.5611]], "relaxed_in": "r²SCAN+rVV10", "starting_structure": "a calculated one from the Alexandria database"}, "ground_state": {"method": "r²SCAN+rVV10", "program": "our DFT code", "energy_above_hull_meV_per_atom": 8, "magnetic_order": "antiferromagnetic"}, "notes_on_the_results": {"notes": ["The remaining notes are on the crystal's structure and ground state.", "In its magnetic order, a distortion shifts atoms by up to 0.03 Å, which is averaged out in the structure that is given.", "The ground state's band edges weren't searched for again with spin–orbit coupling, so its gap with that may be too wide."]}, "run_times": {"this_property": ["Our DFT code, r²SCAN+rVV10 single point with Bader charges, with its SCF unconverged (24 atoms, 144 k-points, spin-polarised): 14 min on 16 vCPUs (Intel Xeon).", "Our DFT code, r²SCAN+rVV10 single point with Bader charges (24 atoms, 144 k-points, spin-polarised): 42 min on 32 vCPUs (Intel Xeon).", "Together these used 26 vCPU-hours."]}}